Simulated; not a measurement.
{"step": "BI* + H* → HI* + B*", "face": "Mo(321)", "about": "Part of a network of reactions for the thermal atomic layer deposition of Mo on itself. The slab was cut from the crystal at rev-vdW-DF2's lattice (a = 3.149 Å), and is 8.2 Å thick, with its lowest 45% of atoms held. It has narrow (110) terraces, between close-packed steps. In rev-vdW-DF2's tests of this slab with Cl, CO and an adatom, a finer k-mesh than the energies' moved an energy of adsorption by up to 0.02 eV (0.9%), a wider cell (where the site was the same) by 0.010 eV (0.5%), and more held layers by 0.007 eV (0.4%), where the percentages are of those energies' mean size.", "method": "Plane-wave PAW DFT in our DFT code. rev-vdW-DF2 made the structures and vibrations, from starts that learned potentials proposed, and r²SCAN+rVV10, optB88-vdW and RPBE are single points on those structures. optB88-vdW is close kin to rev-vdW-DF2, so their agreement shows little, and RPBE has no dispersion, so it binds large fragments too weakly. A star marks what is adsorbed. Each fragment is alone in its cell on a clean face, where a film that grows is crowded and rough. Energies are electronic, with no zero-point energy unless they say so. The slab is Mo66, with its lowest 30 atoms held, in a cell of 1.11 nm² by 25 Å, with a dipole correction. Its k-mesh is 2×2 shifted for structures and 3×3 for energies, which are extrapolated from a Gaussian smearing of 0.2 eV. Each energy had a search for lower electronic states. rev-vdW-DF2's also tested for a magnet, and the other methods have spin only where it found one. Wavenumbers are with the slab held still, so by the reduced mass the stretch of a bond to one of its atoms is too low, by up to about half where that atom is much the lighter. Reactants and products are each at their lowest found, and apart, from runs that aren't among those timed here. Atoms count as bonded within 1.22 times the sum of their covalent radii plus 0.1 Å, and hollows of different stacking aren't told apart.", "search": "The learned potential PET-MAD began 36 scans and 80 guesses with the bonds half made, and refined the lowest. A second search began from a low pose of BI* that DFT had relaxed. DFT tried 1 of the lowest paths, and a lower one may exist. Moves between sites and conformers are taken to be faster than the step. One calculator jumped between all these structures, which is the likely cause of any warning on its trajectory's energy.", "known_errors": ["Against 15 barriers of small molecules on Ru, Rh, Ir and NiAl, derived from measurements (three are those of functionals that match molecular beams, one of them RPBE), the mean absolute error was 0.41 eV (46% of the mean size) in rev-vdW-DF2, 0.50 (55%) in r²SCAN+rVV10, 0.35 (39%) in optB88-vdW and 0.16 (18%) in RPBE. On average rev-vdW-DF2 put the 7 from the gas 0.56 eV (77%) too low, the 5 splittings on the surface 0.29 eV (31%) too low and the 3 recombinations 0.28 eV (22%) too high. In rev-vdW-DF2, 29 differences between them of over 0.2 eV (0.87 on average) were 58% off, and 86% had the right sign. So rev-vdW-DF2 missed our pass mark (0.2 eV and 25%, with differences under 50% off and 85% right in sign). RPBE met it. Trends between faces are barely tested. No measured case had a halogen, a precursor or a large ligand, or was on Mo or a silicide.", "A random 162 steps were searched again on PET-MAD alone, about three times as hard and from another seed. In rev-vdW-DF2 its top was over 0.1 eV lower (about 14% of a typical barrier) in 24, and that much higher in 11. Only 10 of the lower ones were converged saddles that lead to the products, and those were at most 0.5 eV lower.", "As a test of the program alone, VASP made r²SCAN+rVV10 single points on the same structures for 1099 steps of smaller fragments without spin. Its barriers differed from our DFT code's by a mean 0.004 eV (0.6% of their mean size), and by at most 0.03."], "outcome": "On the lowest proposed path DFT couldn't converge this step's saddle, so the barrier is only an estimate, which may be too high or too low. The top is no stationary point: DFT relaxed it with its reacting coordinates held where PET-MAD's path was highest, and with springs on any other bond within the adsorbate that was about to part. ", "reaction_energy_eV": {"rev-vdW-DF2": 0.95, "r²SCAN+rVV10": 1.07, "optB88-vdW": 0.99, "RPBE": 1.03, "range": "0.12 eV, 12% of their mean size (0.12 eV without RPBE)", "signs": "agree"}, "in_rev-vdW-DF2": {"apart": {"BI*": "B to 4 Mo; I to 2 Mo", "H*": "H to 2 Mo", "B*": "B to 4 Mo", "HI*": "I to 2 Mo"}, "at_the_top": {"bonds_to_the_slab_Å": {"B1–Mo(s)": [2.15, 2.28, 2.31, 2.31], "I2–Mo(s)": [2.81, 2.88, 2.98], "H3–Mo(s)": [2.05, 2.1, 2.16]}, "own_bonds_Å": {"I2–H3": 1.74}, "bader_charge_e": -1.27, "bader_charges_e": {"B1": -0.75, "I2": -0.21, "H3": -0.31}, "work_function_eV": {"clean": 4.45, "with_it": 4.38}, "d_band_centre_of_the_bonded_atoms_when_clean_eV": -0.2, "largest_move_of_a_slab_atom_Å": 0.2, "wavenumbers_cm-1": "320i 62i 90 121 343 359 431 502 1462", "structure_Å": "B1 0.00 0.00 0.18; I2 -3.07 -1.98 2.08; H3 -2.68 -3.08 0.79; Mo(s) -1.10 0.60 -1.57; Mo(s) 1.02 -1.32 -1.42; Mo(s) 1.84 1.10 -0.67; Mo(s) -1.02 -2.04 0.06; Mo(s) -4.02 -2.59 -0.69; Mo(s) -3.06 -0.04 0.04; Mo(s) -2.08 -4.48 -0.74"}}, "notes": ["In rev-vdW-DF2, r²SCAN+rVV10, optB88-vdW, RPBE the top lies below the reactants or the products, so the barrier is only the rise to the higher of those."], "run_times": ["a search for a fragment's poses with the learned potential PET-MAD (68 atoms): 85 s on 16 vCPUs (AMD EPYC).", "a search for a step's saddles with the learned potential PET-MAD, 2 runs (69 atoms): 1,156 to 1,549 s each on 16 vCPUs (Intel Xeon).", "rev-vdW-DF2 search for a saddle and its ends in our DFT code, with the learned potential PET-MAD choosing the steps, 2 runs (69 atoms): 505 to 811 s each on 16 vCPUs (AMD EPYC).", "rev-vdW-DF2 relaxation of a slab in our DFT code (66 atoms): 29 s on 16 vCPUs (AMD EPYC).", "rev-vdW-DF2 single point on a slab in our DFT code, with a search for lower electronic states, 3 runs (66 to 69 atoms): 16 to 473 s each on 16 vCPUs (AMD EPYC, Intel Xeon).", "r²SCAN+rVV10 single point on a slab in our DFT code, with a search for lower electronic states, 2 runs (66 to 69 atoms): 117 to 147 s each on 16 vCPUs (AMD EPYC).", "optB88-vdW single point on a slab in our DFT code, with a search for lower electronic states, 2 runs (66 to 69 atoms): 36 to 179 s each on 16 vCPUs (AMD EPYC, Intel Xeon).", "RPBE single point on a slab in our DFT code, with a search for lower electronic states, 2 runs (66 to 69 atoms): 34 to 80 s each on 16 vCPUs (AMD EPYC, Intel Xeon).", "rev-vdW-DF2 relaxation of a held top in our DFT code, with the learned potential PET-MAD choosing the steps (69 atoms): 777 s on 16 vCPUs (Intel Xeon).", "rev-vdW-DF2 force constants of an adsorbate by finite differences in our DFT code (69 atoms): 251 s on 16 vCPUs (AMD EPYC)."]}